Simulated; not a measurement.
{"formula": "Ni2CoO2(BO3)", "space_group": "Pbam", "property": "electronic permittivity and Born charges", "method": {"name": "HSE06 perturbation theory, with the ions held, on the structure from r²SCAN+U (U = 2.4 eV on Ni and 2.3 eV on Co), in its magnetic order", "program": "dft", "known_error": "In our tests of HSE06 on 15 magnetic insulators, beside four in which it gave no value or didn't finish, the electronic permittivity was typically 6% from the measured one, and no crystal's mean error was much over 10%, except in two compounds of Eu, whose values were 20 and 51% too high."}, "notes": ["The indices and the reflectance, at normal incidence, hold well below the gap and above the vibrations, and the polarisability is by Clausius and Mossotti's relation. A single permittivity is a mean over directions, and the single index and the reflectance follow from the mean electronic permittivity. The principal indices are listed lowest first, and the birefringence is their spread.", "Tensors have x along a and y in the plane of a and b, and a Born tensor is that of the atom at its site's listed position, with a row for each direction of the field. An element's sites are numbered in the structure's order.", "The structure's stability wasn't tested in HSE06.", "The remaining notes are on the crystal's structure and ground state.", "In our tests on oxides of divalent Mn or Ni, the gap in r²SCAN with a U was mostly too narrow, by up to 1.8 eV.", "r²SCAN+U can choose the wrong magnetic order, or give one to a crystal that really has none."], "values": {"electronic_permittivity": 4.75, "refractive_index": 2.18, "principal_refractive_indices": [2.104, 2.186, 2.245], "birefringence": 0.141, "reflectance_below_the_gap": 0.138, "electronic_polarisability_Å3_per_formula_unit": 10.7, "electronic_permittivity_tensor": [[4.78, 0, 0], [0, 4.43, 0], [0, 0, 5.04]], "born_charges_e": [{"site": "Ni1", "mean": 2.13, "tensor": [[2.71, -0.47, 0], [-0.21, 1.68, 0], [0, 0, 1.99]]}, {"site": "Ni2", "mean": 2.38, "tensor": [[2.36, -0.26, 0], [-0.22, 2.31, 0], [0, 0, 2.48]]}, {"site": "Ni3", "mean": 2.11, "tensor": [[2.42, 0.25, 0], [0.14, 1.99, 0], [0, 0, 1.94]]}, {"site": "Co", "mean": 2.76, "tensor": [[2.19, -0.34, 0], [-0.3, 2.26, 0], [0, 0, 3.83]]}, {"site": "B", "mean": 2.39, "tensor": [[2.89, -0.09, 0], [0.11, 3.45, 0], [0, 0, 0.82]]}, {"site": "O1", "mean": -1.72, "tensor": [[-1.7, -0.13, 0], [-0.17, -1.35, 0], [0, 0, -2.12]]}, {"site": "O2", "mean": -2.18, "tensor": [[-2.14, 0.29, 0], [0.31, -1.35, 0], [0, 0, -3.05]]}, {"site": "O3", "mean": -1.87, "tensor": [[-2.69, -0.02, 0], [0.08, -1.63, 0], [0, 0, -1.3]]}, {"site": "O4", "mean": -1.86, "tensor": [[-1.72, -0.3, 0], [-0.51, -2.69, 0], [0, 0, -1.17]]}, {"site": "O5", "mean": -1.88, "tensor": [[-1.79, 0.38, 0], [0.34, -2.67, 0], [0, 0, -1.19]]}]}, "structure": {"cell": {"a": 9.183, "b": 11.96, "c": 2.932}, "sites": [["Ni", "2a", 0, 0, 0], ["Ni", "2d", 0, 0.5, 0.5], ["Ni", "4g", 0.0031, 0.2795, 0], ["Co", "4h", 0.2412, 0.8876, 0.5], ["B", "4h", 0.233, 0.1391, 0.5], ["O", "4g", 0.1136, 0.8573, 0], ["O", "4g", 0.1239, 0.4212, 0], ["O", "4h", 0.1185, 0.6404, 0.5], ["O", "4h", 0.1552, 0.0397, 0.5], ["O", "4h", 0.1586, 0.2392, 0.5]], "relaxed_in": "r²SCAN+U (U = 2.4 eV on Ni and 2.3 eV on Co)", "starting_structure": "a guess, made by putting other elements into another crystal's structure, and relaxing or resizing it with learned potentials"}, "ground_state": {"method": "r²SCAN+U", "program": "dft", "energy_above_hull_meV_per_atom": 0, "magnetic_order": "ferrimagnetic"}, "run_times": {"this_property": ["HSE06 single point (36 atoms, 12 k-points, spin-polarised): 8.0 min on 16 vCPUs (Intel Xeon).", "HSE06 DFPT permittivity and Born charges with their ground state (36 atoms, 12 k-points, further k-points of its own for the field's response, spin-polarised): 12 min on 32 vCPUs (Intel Xeon).", "Together these used 8.6 vCPU-hours."]}}